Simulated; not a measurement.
{"formula": "BaCaMnS3", "space_group": "Cmcm", "property": "magnetocrystalline anisotropy and orbital moments", "method": {"name": "r²SCAN with spin–orbit coupling, in the projected form, by second variation", "program": "dft", "known_error": "On insulators with first-row d³ or high-spin d⁵ ions in our tests, it missed the measured anisotropy by up to 0.35 meV per magnetic atom. On eight of those in the DFT code, second variation missed by up to 0.13 meV, which was half of that crystal's measured value, and gave the wrong sign for one with a tiny anisotropy. r²SCAN has no unique form for spins that can tilt. On 60 random magnets with small cells, in the DFT code but with older PAW data and coarser k-meshes, the spin–orbit part in its multicollinear form, which we trust less, differed from the projected form's by a median of 21%, and had the other sign for 6. In the projected form, second variation came within 10% of self-consistent runs for 56 of the 58 of those that had both."}, "notes": ["In the calculated order, spins are opposed in all of the Mn–Mn pairs at 4.12 Å and in none at 5.33 Å. The real crystal's pattern can be another.", "The anisotropy is for 0 K, and includes the dipolar energy. We haven't tested the orbital moments against measurements.", "An element's sites are numbered as they come in the structure.", "The remaining notes are on the crystal's structure and ground state.", "Without a U, the gap in r²SCAN+rVV10 of a compound with moments on an open d shell can be several times too narrow.", "r²SCAN+rVV10 can choose the wrong magnetic order, or give one to a crystal that really has none."], "structure": {"cell": {"a": 4.116, "b": 13.625, "c": 10.521}, "sites": [["Ba", "4c", 0, 0.2537, 0.25], ["Ca", "4a", 0, 0, 0], ["Mn", "4c", 0, 0.5309, 0.25], ["S", "4c", 0, 0.9342, 0.25], ["S", "8f", 0, 0.3661, 0.5704]], "relaxed_in": "r²SCAN+rVV10", "starting_structure": "a calculated one from the Open Quantum Materials Database"}, "values": {"anisotropy_constant_MJ_per_m3": 0.06, "anisotropy_energy_meV_per_magnetic_atom": 0.055, "easy_axis": "[140]", "hard_axis": "c", "direction_is_clear_of_the_known_error": false, "orbital_moments_μB": {"spins along [140]": {"Mn": 0.007}, "spins along [1 −0.02 0]": {"Mn": 0.007}}}, "ground_state": {"method": "r²SCAN+rVV10", "program": "dft", "energy_above_hull_meV_per_atom": 40, "magnetic_order": "antiferromagnetic"}, "notes_on_the_results": {"notes": ["Spin–orbit coupling is added to the collinear state by second variation. In r²SCAN the spin moments within atomic spheres are Mn ±4.01, S2 ±0.05 μB. Without spin–orbit coupling, and on a rough k-mesh, the gap is about 2.1 eV.", "The easiest direction comes out as [140]. Spins along [1 −0.02 0] cost 0.055 meV per magnetic atom more, and along c, the hardest, 0.059. The barrier between the first two is K = 0.060 MJ/m³. In our tests on insulators semilocal functionals have missed by as much as this K, so which direction is easiest is in some doubt. The order has less symmetry than the crystal, and this is for the domain whose spins are reversed by the shortest step along [1 −1 0] and kept by that along [110].", "In meV per magnetic atom, the energy along [1 −0.02 0] less that along [140] is made of +0.005 from spin–orbit coupling in second variation and +0.050 from the dipolar fields between the atoms (without a sample's shape). Half the change in each element's spin–orbit energy is Ba +0.011, Ca +0.000, Mn +0.000, S −0.005. That splits what two elements cause together equally between them, and would add up to the first part if second order were exact.", "Orbital moments are means over a site's atoms, projected on orthogonalised (Löwdin) atomic orbitals, in second variation, and positive where parallel to the atom's spin.", "The dipolar part is summed over the spin density of the run without spin–orbit coupling. It leaves out each atom's field on itself, taking an atom to be all the points that lie nearest to it. With touching spheres as the atoms, it would be +0.051 meV per magnetic atom, in place of +0.050.", "In its projected form, r²SCAN sees the spin density only along the direction that is being tested, so a tilt of the spins away from that direction has no exchange field.", "The finest k-mesh has 160 points, with a smearing of 0.05 eV. The directions are compared by their free energies at that smearing. The PAW data and the cutoff, of 528 eV, are the defaults of the DFT code."]}, "run_times": {"this_property": ["r²SCAN single point (24 atoms, 20 k-points, spin-polarised): 23 s on 8 vCPUs (Intel Xeon).", "NumPy and SciPy, dipolar sum over the spin density: 14 s on 8 vCPUs (Intel Xeon).", "r²SCAN single point with force-theorem magnetic anisotropy, continued from the converged state, 2 runs (24 atoms, 20 k-points, spin-polarised): 87 s and 4.9 min (160-point k-mesh for the non-self-consistent bands) on 8 vCPUs (Intel Xeon).", "Together these used 55 vCPU-minutes."]}}